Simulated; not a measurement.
{"film": "amorphous In–Ga–Zn oxide (In:Ga:Zn = 2:2:1)", "defect": "one added H", "method": "Plane-wave PAW DFT in VASP 6.6.1, with the potentials In_d, Ga_d_GW, Zn, O and H, at 450 eV, in a periodic amorphous cell of about 72 metal atoms, made self-consistent at the one k-point (¼, ¼, ¼). Each run begins with a rough one in PBEsol, which in a charged cell gives a BRMIX warning, as it starts from neutral atoms. Every run is a single point at a structure that r²SCAN relaxed in our DFT code, in a cell that a learned potential had quenched. A defect's structure is a minimum from a search about one site. It needn't be the lowest there, nor its charge the stable one. The cell has one defect for about 100 O, and a uniform background cancels any charge. Its O are matched to the perfect film's by the least movement, which also names any vacant site, and a distance from the defect is from the nearest of that site and its H. r²SCAN and LAK are meta-GGAs, and HSE06 is a screened hybrid. A shift is a core electron's binding energy, as XPS sees it, less its element's mean in the perfect cell. An initial-state shift has no hole, and is that of the depth of r²SCAN's 1s level, for the metals too. A shift with the hole comes from the cost in total energy of taking an electron from one atom's O 1s, In 3d, Ga 2p or Zn 2p shell and out of the cell, while the valence electrons relax, without spin, and the atoms and the other core electrons are held. That cost less the 1s level's depth is set against its mean over eight O, or two atoms of that metal, drawn at random from the perfect cell, and the difference is added to the initial-state shift. A defect's cell is aligned with the perfect one on the levels of the half of the atoms that lie furthest from the defect. The atoms described are any hydroxyl's O, the nearest metal to any H on metal and, where electrons are trapped, the nearby metal or pair of metals whose spheres gain most s electrons in r²SCAN. Beside an H, those must also match the metals that hold the electrons in our DFT code. If that leaves no O or no metal, the most changed one is added, which is that within 4 Å whose 1s level the defect moves most, up or down. In, Ga and Zn count as bonded to O within 2.65, 2.35 and 2.5 Å, and to H within 2.45, 2.2 and 2.25, and H to O within 1.3.", "film's_making": "The film is modelled by 8 cubic, periodic and stoichiometric cells of 168 atoms, with no surface and no hydrogen of their own. A learned potential cooled each from a melt, at 10 K/ps from 1,900 to 700 K, at no pressure. r²SCAN relaxed the cells to zero pressure, though a cube keeps a shear stress of about 1 GPa, and aged them: it put a vacancy (neutral, and +2) or a proton at each O, or a hydride beside each metal atom, relaxed, undid that and relaxed again, and kept any form that was over 0.04 eV lower with no O–O or metal–metal bond. A wider search can still find lower ones. A sputtered or ALD film isn't made so, and its structure may differ.", "known_errors": "An initial-state shift can have the wrong sign beside a defect: in our first 450 or so defects, r²SCAN's hole added 0.4 to 1.0 eV at a hydroxyl, and took 0.3 to 1.0 eV from a metal with trapped electrons, 0.2 ± 0.1 from a hydride's metal and 0.1 ± 0.2 from an O beside a vacancy. Beside a charged defect that was alone, with no free carriers, the shifts would be roughly 0.2 eV higher for each positive charge and lower for each negative one, which can be 100% of them, and that isn't added. The few drawn atoms leave the zero of the shifts with a hole unsure by about 0.04 eV, or 8% of a shift of 0.5 eV. In five defects' cells, a cutoff of 600 eV or four k-points moved r²SCAN's shifts by at most 0.01 eV, or 2% of their mean size. Between gases, such shifts were within about 5% of those of PySCF with all electrons, though each metal had only two or three gases. No larger cell was tried, and no second code has repeated a film.", "lab_check": "Against hydroxyls' measured O 1s shifts in eight crystalline hydroxides and oxyhydroxides, r²SCAN's were 14% (0.16 eV) off on average, mostly too small, which passes our bar of 25%. LAK's and HSE06's were 12% off. In amorphous InGaZnO₄, ZnGa₂O₄ and ZnAl₂O₄, seven separations of O 1s from a metal's line, less the same in that metal's own oxide, were 92% (0.23 eV) off in r²SCAN, which misses that bar, though the sources themselves scatter by 0.1 to 0.3 eV. The shifts of metal–metal bonds in GaSe and InSe had the right sign and were 33% too small, but are too few for a test. No shift at a vacancy or a hydride was checked.", "series": "XPS shifts: added H atoms in amorphous In–Ga–Zn oxide (In:Ga:Zn = 2:2:1)", "cell": {"name": "cell 1, site 134", "atoms_with_no_defect": "In28 Ga28 Zn14 O98", "side_Å": 12.92, "film's_density_g/cm³": 5.88}, "charge": "−1", "hydrogen_is": "H on metal", "atoms_within_4_Å_of_the_defect_or_described_below,_by_their_numbers_in_this_cell,_xyz_in_Å": "H 168: 0.00 0.00 0.00; In 6: -1.65 0.58 0.16; In 19: 1.98 -0.35 0.18; O 82: 0.77 -1.35 1.66; O 79: 1.42 -0.20 -2.02; O 115: -0.80 2.26 -0.97; O 134: 1.89 1.84 0.20; O 85: -1.57 -1.17 -1.87; O 91: -2.19 -1.33 1.06; Ga 34: 0.22 -1.63 -2.24; In 7: 0.56 1.87 -2.47; Zn 69: -0.62 -2.71 1.50; O 83: -1.83 2.10 1.77; In 3: 0.24 3.22 0.75; O 75: 0.80 -3.15 -1.27; Ga 35: 1.57 -0.68 3.13; O 153: -3.29 1.68 -0.54; O 92: 3.11 0.02 2.19; O 161: 3.03 -2.34 0.19; In 26: -2.90 -2.44 -0.78; O 142: -0.82 0.89 -3.76", "about_this_form": ["This form came from a search for H on metal, which usually isn't the lowest at this charge: in r²SCAN a hydroxyl beside a metal–metal bond is often lower."], "atoms": [{"line": "O 1s of atom 82", "is": "the most changed O within 4 Å", "neighbours_(and_how_many_O_each_metal_has)": "Ga at 1.80 Å (4 O), Zn at 1.96 Å (4 O), In at 2.16 Å (6 O); H at 2.27 Å", "from_the_defect_Å": 2.28, "in_the_perfect_film": "Ga at 1.85 Å (4 O), Zn at 2.04 Å (4 O), In at 2.13 Å (6 O)", "moved_from_there_Å": 0.38, "initial-state_shift_in_r²SCAN_eV": -0.3, "of_which_the_change_from_the_perfect_film_eV": -0.54, "shift_with_the_hole_eV": {"r²SCAN": -0.28, "LAK": -0.31, "HSE06": -0.31}}, {"line": "In 3d of atom 6", "is": "the nearest metal to an H on metal", "neighbours": "O at 2.08, 2.18, 2.19 and 2.22 Å; H at 1.76 Å; nearest metal In at 3.30 Å", "from_the_defect_Å": 1.76, "in_the_perfect_film": "O at 2.01, 2.06, 2.09 and 2.15 Å; nearest metal Ga at 3.25 Å", "moved_from_there_Å": 0.3, "initial-state_shift_in_r²SCAN_eV": 0.21, "of_which_the_change_from_the_perfect_film_eV": -0.19, "shift_with_the_hole_eV": {"r²SCAN": 0.03, "LAK": 0.01, "HSE06": 0.01}}], "other_atoms_within_4_Å": {"columns": "the atom (and its neighbours), its distance from the defect in Å, its initial-state shift in r²SCAN, and the change in that from the perfect film, in eV", "rows": ["In 19 (6 O and 1 H, was 6 O) 2.02 0.38 0.06", "O 79 (In3Ga) 2.48 0.83 -0.09", "O 115 (In4, was In3) 2.59 -0.25 0.04", "O 134 (In3Zn) 2.64 -0.25 0.18", "O 85 (In2Ga) 2.71 0.48 -0.04", "O 91 (In2GaZn) 2.77 0.28 -0.34", "Ga 34 (4 O) 2.78 0.52 0.06", "In 7 (5 O) 3.14 0.18 0.12", "Zn 69 (4 O) 3.16 0.23 -0.13", "O 83 (In3Ga, was In2Ga) 3.30 0.26 0.03", "In 3 (6 O, was 5 O) 3.31 -0.37 0.17", "O 75 (Ga3) 3.49 0.31 -0.02", "Ga 35 (4 O) 3.56 -0.20 -0.15", "O 153 (In2Ga) 3.73 0.04 -0.24", "O 92 (InGa2Zn) 3.81 0.51 -0.02", "O 161 (InGa2) 3.84 -0.08 -0.08", "In 26 (6 O) 3.87 0.15 -0.08", "O 142 (In3) 3.95 -0.42 -0.18"]}, "initial-state_shifts_in_r²SCAN_of_the_cell's_98_O": {"mean_change_from_the_perfect_film_of_the_12_within_4_Å_eV": -0.11, "greatest_eV": {"here": 0.83, "at_the_same_sites_in_the_perfect_film": 1.0}, "number_over_+0.8_eV": {"here": 1, "at_the_same_sites_in_the_perfect_film": 2}}, "rough_addition_to_the_shifts_beside_the_defect_if_it_were_alone,_with_no_background_or_free_carriers,_as_a_point_charge_in_the_film's_calculated_static_permittivity_eV": -0.21, "mean_seconds_for_one_hole_on_16_vCPUs,_with_the_last_two_starting_from_r²SCAN's_orbitals": {"the start in PBEsol": 318, "r²SCAN": 523, "LAK": 648, "HSE06": 3450}, "run_times": ["r²SCAN ground state, with core levels and field gradients, in VASP, 2 runs (168 to 169 atoms): 581 to 822 s each on 16 vCPUs (AMD EPYC, Intel Xeon).", "single points with a core hole in r²SCAN, then LAK, then HSE06, in VASP, 2 runs (169 atoms): 4,868 to 5,013 s each on 16 vCPUs (AMD EPYC).", "LAK ground state, with core levels and field gradients, in VASP (169 atoms): 861 s on 16 vCPUs (AMD EPYC).", "HSE06 ground state, with core levels and field gradients, in VASP (169 atoms): 3,980 s on 16 vCPUs (AMD EPYC)."]}